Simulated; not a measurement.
{"formula": "AgTcO4", "space_group": "I4_1/a", "property": "Bader charges", "method": {"name": "r²SCAN, with Bader's analysis of the density", "program": "our DFT code", "known_error": "In our tests on over 100 crystals, our DFT code's and VASP's mean charges of an element differed by 0.01 e in the median, and by about 0.3 e at most, in perchlorates, where our DFT code's match a calculation with all the electrons."}, "notes": ["A Bader charge is not an oxidation state: in a salt it's usually smaller, and in an alloy it also counts how the atoms share the space.", "Our own script averages the atoms' charges, and gives any maximum of the density on a bond between two like atoms of a non-metal or metalloid to those atoms.", "The remaining notes are on the crystal's structure and ground state.", "r²SCAN puts Cu's and Ag's filled d levels too high, so such a compound's gap is typically 0.8 to 1.5 eV too narrow, and can close."], "structure": {"origin_choice": 2, "cell": {"a": 5.292, "c": 11.596}, "sites": [["Ag", "4a", 0, 0.25, 0.125], ["Tc", "4b", 0, 0.25, 0.625], ["O", "16f", 0.1358, 0.0168, 0.7085]], "relaxed_in": "r²SCAN", "starting_structure": "a measured one from the Crystallography Open Database"}, "values": {"mean_charges_e": {"Ag": 0.87, "Tc": 2.59, "O": -0.87}, "mean_basin_volumes_Å3": {"Ag": 17.2, "Tc": 9.9, "O": 13.5}}, "ground_state": {"method": "r²SCAN", "program": "our DFT code", "energy_above_hull_meV_per_atom": 0, "magnetic_order": "none"}, "run_times": {"this_property": ["Our DFT code, r²SCAN single point with Bader charges (12 atoms, 245 k-points): 13 s on 4 vCPUs (AMD EPYC)."]}}